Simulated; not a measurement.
{"series": "The ions of Cu(vtms)X, in the gas", "what_changes": "the ligand X", "about": "These values are gathered from the members' own records, and the series may have further members that aren't given here. A pair of members is compared in the methods that have both. The methods disagree on it if two put it in opposite orders, each by more than any stated margin, and it's otherwise too close to tell if one is within that margin. Signs are counted likewise. A percentage is null where the mean size is within the margin. Agreement between methods doesn't show that they're right.", "quantities": [{"quantity": "the vertical ionisation energy, in eV", "methods_and_checks": ["Single points in PySCF, in a triple-zeta basis with diffuse functions (quadruple zeta for CCSD(T)), on ωB97X-D3(BJ) structures, with a shared spin–orbit shift and, unless the value is vertical, zero-point energy. A member may never have been made. The check that follows covers only the members that are marked as within it. On 24 measured vertical ionisation energies of transition metals' compounds (d⁰ and d¹⁰ halides and oxides, metallocenes and two carbonyls), ωB97M-V is off by a mean of 0.22 eV (2.3%), which passes the limit of 5% that was set beforehand, as do its trends."], "members": [{"member": "CuH(vtms) (X = H)", "note": "The double hybrid lies 0.87 eV outside the other functionals' range for this value. Either side may be wrong, as where one determinant describes a species badly.", "ωB97M-V": 8.28, "PBE0-D3(BJ)": 8.2, "r²SCAN-D4": 8.32, "B2GP-PLYP-D3(BJ)": 9.19, "CCSD(T)": 8.53}, {"member": "CuF(vtms) (X = F)", "note": "The double hybrid lies 0.75 eV outside the other functionals' range for this value. Either side may be wrong, as where one determinant describes a species badly.", "ωB97M-V": 9.21, "PBE0-D3(BJ)": 9.08, "r²SCAN-D4": 9.06, "B2GP-PLYP-D3(BJ)": 9.97}, {"member": "CuCl(vtms) (X = Cl)", "note": "The double hybrid lies 0.89 eV outside the other functionals' range for this value. Either side may be wrong, as where one determinant describes a species badly. In B2GP-PLYP-D3(BJ), CuCl(vtms)⁺ at the neutral's structure slid away from the electronic state that it started in.", "ωB97M-V": 9.21, "PBE0-D3(BJ)": 9.03, "r²SCAN-D4": 8.88, "B2GP-PLYP-D3(BJ)": 10.1}, {"member": "Cu(hfac)(vtms) (X = hfac, hexafluoroacetylacetonato)", "note": "The double hybrid lies 0.92 eV outside the other functionals' range for this value. Either side may be wrong, as where one determinant describes a species badly.", "ωB97M-V": 8.94, "PBE0-D3(BJ)": 8.67, "r²SCAN-D4": 8.46, "B2GP-PLYP-D3(BJ)": 9.85}], "agreement": {"margin": 0.05, "all methods": {"on_each_member's_sign": {"agree": 4, "disagree": 0}, "on_each_pair's_order": {"agree": 5, "disagree": 1}}, "PBE0-D3(BJ) against ωB97M-V": {"on_each_member's_sign": {"agree": 4, "disagree": 0}, "on_each_pair's_order": {"agree": 5, "disagree": 0, "too_close_to_tell": 1}, "mean_difference": -0.165, "mean_absolute_difference_as_percent_of_the_mean_size": 1.9, "mean_absolute_difference_in_changes_between_members_as_percent_of_their_mean_size": 20.3}, "r²SCAN-D4 against ωB97M-V": {"on_each_member's_sign": {"agree": 4, "disagree": 0}, "on_each_pair's_order": {"agree": 5, "disagree": 0, "too_close_to_tell": 1}, "mean_difference": -0.23, "mean_absolute_difference_as_percent_of_the_mean_size": 2.8, "mean_absolute_difference_in_changes_between_members_as_percent_of_their_mean_size": 56.9}, "B2GP-PLYP-D3(BJ) against ωB97M-V": {"on_each_member's_sign": {"agree": 4, "disagree": 0}, "on_each_pair's_order": {"agree": 5, "disagree": 0, "too_close_to_tell": 1}, "mean_difference": 0.867, "mean_absolute_difference_as_percent_of_the_mean_size": 9.7, "mean_absolute_difference_in_changes_between_members_as_percent_of_their_mean_size": 15.4}}}, {"quantity": "the adiabatic ionisation energy, in eV", "methods_and_checks": ["Single points in PySCF, in a triple-zeta basis with diffuse functions (quadruple zeta for CCSD(T)), on ωB97X-D3(BJ) structures, with a shared spin–orbit shift and, unless the value is vertical, zero-point energy. A member may never have been made. Each ion has the lowest form that any start reached. Other isomers weren't searched for, and may lie lower. The check that follows covers only the members that are marked as within it. On 23 measured adiabatic ionisation energies of transition metals' compounds (small oxides, carbonyls, Cp compounds and three monofluorides), ωB97M-V is off by a mean of 0.22 eV (2.9%), which passes the limit of 5% that was set beforehand, as do its trends."], "members": [{"member": "CuH(vtms) (X = H)", "note": "CuH(vtms)⁺ has 1 stretched or broken Cu–H bond (2.85 Å) and 1 new C–H contact at a bonding distance (1.10 Å). So this value isn't comparable with an intact ion's.", "ωB97M-V": 7.5, "PBE0-D3(BJ)": 7.27, "r²SCAN-D4": 7.57, "B2GP-PLYP-D3(BJ)": 7.62, "CCSD(T)": 7.69}, {"member": "CuF(vtms) (X = F)", "note": "CuF(vtms)⁺ has 1 new Cu–C contact at a bonding distance (2.12 Å). So this value isn't comparable with an intact ion's. The double hybrid lies 0.83 eV outside the other functionals' range for this value. Either side may be wrong, as where one determinant describes a species badly.", "ωB97M-V": 8.69, "PBE0-D3(BJ)": 8.55, "r²SCAN-D4": 8.58, "B2GP-PLYP-D3(BJ)": 9.51}, {"member": "CuCl(vtms) (X = Cl)", "note": "CuCl(vtms)⁺ has 1 new Cu–C contact at a bonding distance (2.17 Å). So this value isn't comparable with an intact ion's. The double hybrid lies 0.83 eV outside the other functionals' range for this value. Either side may be wrong, as where one determinant describes a species badly.", "ωB97M-V": 8.78, "PBE0-D3(BJ)": 8.6, "r²SCAN-D4": 8.54, "B2GP-PLYP-D3(BJ)": 9.61}, {"member": "Cu(hfac)(vtms) (X = hfac, hexafluoroacetylacetonato)", "note": "The double hybrid lies 0.81 eV outside the other functionals' range for this value. Either side may be wrong, as where one determinant describes a species badly.", "ωB97M-V": 8.25, "PBE0-D3(BJ)": 8.11, "r²SCAN-D4": 8.11, "B2GP-PLYP-D3(BJ)": 9.06}], "agreement": {"margin": 0.05, "all methods": {"on_each_member's_sign": {"agree": 4, "disagree": 0}, "on_each_pair's_order": {"agree": 5, "disagree": 0, "too_close_to_tell": 1}}, "PBE0-D3(BJ) against ωB97M-V": {"on_each_member's_sign": {"agree": 4, "disagree": 0}, "on_each_pair's_order": {"agree": 5, "disagree": 0, "too_close_to_tell": 1}, "mean_difference": -0.172, "mean_absolute_difference_as_percent_of_the_mean_size": 2.1, "mean_absolute_difference_in_changes_between_members_as_percent_of_their_mean_size": 7.2}, "r²SCAN-D4 against ωB97M-V": {"on_each_member's_sign": {"agree": 4, "disagree": 0}, "on_each_pair's_order": {"agree": 5, "disagree": 0, "too_close_to_tell": 1}, "mean_difference": -0.105, "mean_absolute_difference_as_percent_of_the_mean_size": 1.7, "mean_absolute_difference_in_changes_between_members_as_percent_of_their_mean_size": 22.4}, "B2GP-PLYP-D3(BJ) against ωB97M-V": {"on_each_member's_sign": {"agree": 4, "disagree": 0}, "on_each_pair's_order": {"agree": 6, "disagree": 0}, "mean_difference": 0.645, "mean_absolute_difference_as_percent_of_the_mean_size": 7.8, "mean_absolute_difference_in_changes_between_members_as_percent_of_their_mean_size": 50.0}}}, {"quantity": "the adiabatic electron affinity, in eV", "methods_and_checks": ["Single points in PySCF, in a triple-zeta basis with diffuse functions (quadruple zeta for CCSD(T)), on ωB97X-D3(BJ) structures, with a shared spin–orbit shift and, unless the value is vertical, zero-point energy. A member may never have been made. Each ion has the lowest form that any start reached. Other isomers weren't searched for, and may lie lower. The check that follows covers only the members that are marked as within it. On 36 measured adiabatic electron affinities of transition metals' compounds (mostly oxides and carbonyls, with only two halides), ωB97M-V is off by a mean of 0.20 eV (9.8%), which passes the limit of 12% that was set beforehand, as do its trends."], "members": [{"member": "CuH(vtms) (X = H)", "ωB97M-V": 0.44, "PBE0-D3(BJ)": 0.5, "r²SCAN-D4": 0.55, "B2GP-PLYP-D3(BJ)": 0.39, "CCSD(T)": 0.44}, {"member": "CuF(vtms) (X = F)", "ωB97M-V": 0.55, "PBE0-D3(BJ)": 0.6, "r²SCAN-D4": 0.61, "B2GP-PLYP-D3(BJ)": 0.47}, {"member": "CuCl(vtms) (X = Cl)", "ωB97M-V": 0.73, "PBE0-D3(BJ)": 0.78, "r²SCAN-D4": 0.8, "B2GP-PLYP-D3(BJ)": 0.66}, {"member": "Cu(hfac)(vtms) (X = hfac, hexafluoroacetylacetonato)", "ωB97M-V": 1.36, "PBE0-D3(BJ)": 1.44, "r²SCAN-D4": 1.6, "B2GP-PLYP-D3(BJ)": 1.36}], "agreement": {"margin": 0.05, "all methods": {"on_each_member's_sign": {"agree": 4, "disagree": 0}, "on_each_pair's_order": {"agree": 6, "disagree": 0}}, "PBE0-D3(BJ) against ωB97M-V": {"on_each_member's_sign": {"agree": 4, "disagree": 0}, "on_each_pair's_order": {"agree": 6, "disagree": 0}, "mean_difference": 0.06, "mean_absolute_difference_as_percent_of_the_mean_size": 7.8, "mean_absolute_difference_in_changes_between_members_as_percent_of_their_mean_size": 3.4}, "r²SCAN-D4 against ωB97M-V": {"on_each_member's_sign": {"agree": 4, "disagree": 0}, "on_each_pair's_order": {"agree": 6, "disagree": 0}, "mean_difference": 0.12, "mean_absolute_difference_as_percent_of_the_mean_size": 15.6, "mean_absolute_difference_in_changes_between_members_as_percent_of_their_mean_size": 19.7}, "B2GP-PLYP-D3(BJ) against ωB97M-V": {"on_each_member's_sign": {"agree": 4, "disagree": 0}, "on_each_pair's_order": {"agree": 6, "disagree": 0}, "mean_difference": -0.05, "mean_absolute_difference_as_percent_of_the_mean_size": 6.5, "mean_absolute_difference_in_changes_between_members_as_percent_of_their_mean_size": 8.8}}}, {"quantity": "the peak of the total cross section for ionisation by electrons, in Å²", "methods_and_checks": ["The binary-encounter-Bethe (BEB) model, on PySCF's Hartree–Fock orbitals with its threshold moved to DFT's ionisation energy, or on G₀W₀'s levels from ωB97X-D3(BJ). Both have core potentials beyond Ne. On 1 measured peak cross section of a transition metal's compound, BEB on Hartree–Fock's levels is off by 0.30 Å² (2.0%), but that is too few to judge."], "members": [{"member": "CuH(vtms) (X = H)", "BEB on Hartree–Fock's levels": 18.5, "BEB on G₀W₀'s levels": 21.6}, {"member": "CuF(vtms) (X = F)", "BEB on Hartree–Fock's levels": 18.2, "BEB on G₀W₀'s levels": 21.4}, {"member": "CuCl(vtms) (X = Cl)", "BEB on Hartree–Fock's levels": 21.3, "BEB on G₀W₀'s levels": 23.0}, {"member": "Cu(hfac)(vtms) (X = hfac, hexafluoroacetylacetonato)", "BEB on Hartree–Fock's levels": 32.1, "BEB on G₀W₀'s levels": 38.1}], "agreement": {"BEB on G₀W₀'s levels against BEB on Hartree–Fock's levels": {"on_each_member's_sign": {"agree": 4, "disagree": 0}, "on_each_pair's_order": {"agree": 6, "disagree": 0}, "mean_difference": 3.5, "mean_absolute_difference_as_percent_of_the_mean_size": 15.5, "mean_absolute_difference_in_changes_between_members_as_percent_of_their_mean_size": 29.2}}}, {"quantity": "the mean static electronic polarisability, in Å³", "methods_and_checks": ["ωB97M-V without its VV10 term, in PySCF, with all electrons in x2c-TZVPPall and diffuse functions. The polarisability is the electronic part alone, from the dipole in small static fields. The check that follows covers only the members that are marked as within it. On 16 measured polarisabilities (of hydrides, halides, three metallocenes and OsO4), ωB97M-V is off by a mean of 0.31 Å³ (3.6%), which passes the limit of 6% that was set beforehand, as do its trends."], "members": [{"member": "CuH(vtms) (X = H)", "ωB97M-V": 17.1}, {"member": "CuF(vtms) (X = F)", "ωB97M-V": 16.0}, {"member": "CuCl(vtms) (X = Cl)", "ωB97M-V": 18.4}, {"member": "Cu(hfac)(vtms) (X = hfac, hexafluoroacetylacetonato)", "ωB97M-V": 27.1}]}]}